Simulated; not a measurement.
{"formula": "Mn6RuIr", "space_group": "P4/m", "property": "altermagnetism and spin splitting", "method": {"name": "r²SCAN", "program": "The DFT code and BoltzTraP2 26.3.1", "known_error": "Its classing of a given order agreed with a second analysis for all 137 antiferromagnets in our tests, and r²SCAN overstated the largest splitting by 40% in the one metal that we set against photoemission (Yang et al., arXiv:2405.12575)."}, "notes": ["The remaining notes are on the crystal's structure and ground state.", "A non-collinear magnetic order, of which none was calculated, may be lower.", "r²SCAN can give a metal moments that are too large, or that the real one lacks, and can choose the wrong order.", "r²SCAN's large moments on Mn made several metals' volumes over 5% too large in our tests."], "caution": "The crystal's structure or ground state is in some doubt; see the notes after the results.", "structure": {"cell": {"a": 5.333, "c": 3.888}, "sites": [["Mn", "2e", 0, 0.5, 0], ["Mn", "4k", 0.2318, 0.2676, 0.5], ["Ru", "1a", 0, 0, 0], ["Ir", "1c", 0.5, 0.5, 0]], "relaxed_in": "r²SCAN", "starting_structure": "a calculated one from the Alexandria database"}, "values": {"is_altermagnet": true, "largest_spin_moment_within_a_sphere_μB": 3.63, "wave_type": "d", "mean_splitting_in_the_top_1_eV_of_filled_states_eV": 0.137, "mean_splitting_in_the_bottom_1_eV_of_empty_states_eV": 0.093, "largest_splitting_in_those_filled_states_eV": 0.805, "largest_spin_polarisation_of_a_current_percent": 21, "is_clearly_below_other_sorts_of_order": false, "best_other_order_less_best_altermagnet_meV_per_magnetic_atom": 2.1}, "ground_state": {"method": "r²SCAN", "program": "dft", "energy_above_hull_meV_per_atom": 5, "magnetic_order": "antiferromagnetic", "kind_of_order_is_decided_in_this_method": false}, "notes_on_the_results": {"notes": ["In the calculated order, spins are opposed in all of the Mn1–Mn2 pairs at 2.62 Å and in all of the Mn2–Mn2 pairs at 2.67 Å. An element's sites are numbered as they come in the structure. The real crystal's pattern can be another.", "It is an altermagnet, of d-wave type. No translation or inversion takes one spin's atoms to the other's, but a fourfold rotation does. So the two spins' bands are split, with a sign that changes across two surfaces through Γ. Of the orders that were searched, the best that isn't an altermagnet lies within 4 meV per Mn of it, which is too close to rank. An order that alternates from cell to cell is no altermagnet. For each of the 5 distinct ways to double the cell, the one that is most like this order was also run, with no atom moved from this order's own relaxed structure. The lowest of those, which alternates across the (100) planes, lies 73 meV per Mn higher. The energy that is given for the best other order counts the lowest of the doubled cells too.", "The splittings leave out spin–orbit coupling, and are between each band and the same band of the other spin at its k-point. A mean splitting is over a mesh of 1,009 k-points that is skewed to keep off the planes where symmetry allows no splitting. The largest splitting found in the top 1 eV of the filled states is 0.81 eV, between −0.45 and +0.35 eV from the Fermi level, at a point near k = (0.31, 0.32, 0.48). Bands are paired in order of energy, which understates a splitting where they cross. By BoltzTraP2, at 300 K and with one relaxation time for both spins, a current is polarised by up to 21%, one way roughly along [2 3 0] and the other way roughly along [3 −2 0]. Here k is in the reciprocal axes of the conventional cell.", "Its class and wave type belong to the distorted crystal, and can be others in space group P4/mmm, with which the relaxation began.", "The remaining notes are on the crystal's structure and ground state.", "The crystal's relaxation began in space group P4/mmm with 8 atoms in the primitive cell, and didn't keep that symmetry.", "The magnetic order is undecided, since the lowest states are too close to rank with confidence."]}, "run_times": {"this_property": ["r²SCAN single point with band energies (8 atoms, 784 k-points, bands at 504 k-points, spin-polarised): 28 s on 16 vCPUs (AMD EPYC).", "BoltzTraP2, band interpolation and Boltzmann transport for one spin (8 atoms, 6 bands, 492 irreducible k-points): 4 s on 16 vCPUs (AMD EPYC).", "r²SCAN single point, 6 runs (spin-polarised): from 10 s (8 atoms, 384 k-points) to 53 s (16 atoms, 192 k-points) on 16 vCPUs (AMD EPYC), summing to 2.9 min.", "Together these used 54 vCPU-minutes."]}}